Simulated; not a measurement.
{"formula": "SrPb2(BO3)2", "space_group": "P-3", "property": "spin–orbit splittings at the band edges", "method": {"name": "r²SCAN with spin–orbit coupling", "program": "dft", "known_error": "In our tests on 11 semiconductors with no atom heavier than tellurium, r²SCAN's split-off energies were typically 5% under the measured ones (in Carrier and Wei, arXiv:cond-mat/0403409), while its gaps are usually too narrow, and its spin splittings have had only one test against measurement (Sakano et al., arXiv:1205.3005)."}, "notes": ["The bands, and so the gap, were made self-consistent with spin–orbit coupling, with no atom moved.", "The crystal has an inversion, which with time reversal keeps every level twofold, so no band's spins are split.", "Coordinates of k are in the reciprocal axes of the conventional cell.", "The remaining notes are on the crystal's structure and ground state.", "The gap in r²SCAN+rVV10 is typically 20 to 30% too narrow, by our tests."], "structure": {"cell": {"a": 5.104, "c": 8.218}, "sites": [["Sr", "1a", 0, 0, 0], ["Pb", "2d", "1/3", "2/3", 0.3413], ["B", "2d", "1/3", "2/3", 0.8045], ["O", "6g", 0.0572, 0.4035, 0.8064]], "relaxed_in": "r²SCAN+rVV10", "starting_structure": "a calculated one from the Alexandria database"}, "values": {"r²SCAN_gap_without_the_coupling_eV": 3.64, "r²SCAN_gap_with_the_coupling_eV": 3.59, "valence_top_at": "near k = (0, 0.29, 0.46)", "conduction_bottom_at": "M", "valence_spin_splitting_meV": 0, "valence_spin_splitting_coefficient_α_eV_Å": 0, "conduction_spin_splitting_meV": 0, "conduction_spin_splitting_coefficient_α_eV_Å": 0}, "ground_state": {"method": "r²SCAN+rVV10", "program": "dft", "energy_above_hull_meV_per_atom": 38, "magnetic_order": "none"}, "notes_on_the_results": {"notes": ["Without the coupling, neither edge is a threefold level that lies clear of the other bands, so no split-off energy is given."]}, "run_times": {"this_property": ["r²SCAN single point, 2 runs (11 atoms): 5 s (48 k-points) and 11 s (243 k-points) on 4 vCPUs.", "r²SCAN single point with band energies, 2 runs (11 atoms, 48 k-points): 13 s (bands at 62 k-points) and 16 s (bands at 74 k-points) on 4 vCPUs (Intel Xeon).", "r²SCAN+SOC single point with band energies (11 atoms, 48 k-points, with a search for the band edges over many further k-points): 11 s on 16 vCPUs (AMD EPYC).", "Together these used 5.9 vCPU-minutes."]}}